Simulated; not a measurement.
{"material": "amorphous Ta₅₂Sc₂₆Hf₁₇Si₅ oxide", "nominal_atomic_percent": {"Hf": 5.43, "O": 68.05, "Sc": 8.31, "Si": 1.6, "Ta": 16.61}, "how_its_cells_were_made": "The learned potential PET-MAD-S 1.6 cooled 6 melts of about 98 atoms (starting temperature 3800 to 4500 K) at 85 to 98 K/ps, with its pressure corrected to DFT's, to 45% of their starting temperature, and then to 300 K in a few ps. VASP, in r²SCAN+rVV10 without spin, then relaxed each glass's atoms and volume at 0 K. Springs kept the hot anions from pairing. So fast a quench leaves more disorder than a real glass has, and the composition may really crystallise or unmix.", "cell": "Number 3 of 6. One cell's values scatter about the glass's.", "atoms_in_the_cell": {"Hf": 5, "O": 66, "Sc": 8, "Si": 2, "Ta": 16}, "structure": {"method": "A learned potential's quench, last relaxed in r²SCAN+rVV10 by our DFT code.", "cubic_cell_side_angstrom": 10.683, "positions_angstrom": {"Hf": [[1.61, 4.21, 7.92], [4.51, 8.67, 4.38], [4.27, 2.8, 8.54], [4.86, 7.71, 10.58], [9.35, 0.91, 4.0]], "O": [[2.6, 1.47, 4.41], [0.52, 4.32, 2.98], [9.31, 7.22, 9.27], [7.31, 0.82, 7.48], [2.36, 4.77, 1.02], [1.05, 8.24, 10.13], [3.07, 1.08, 1.09], [2.27, 2.88, 9.36], [5.04, 6.24, 6.99], [6.43, 4.6, 4.31], [6.45, 7.7, 1.25], [8.77, 7.35, 3.26], [5.13, 8.7, 6.3], [8.16, 4.66, 10.01], [2.84, 10.46, 6.92], [1.36, 2.1, 2.47], [1.3, 0.07, 9.6], [1.04, 9.62, 1.61], [4.92, 2.62, 10.54], [3.49, 9.91, 3.15], [4.7, 6.88, 3.45], [10.17, 8.62, 5.4], [3.21, 7.09, 1.0], [5.61, 4.45, 1.89], [7.92, 10.63, 5.1], [7.2, 2.86, 0.95], [8.2, 4.17, 7.05], [9.75, 1.57, 7.11], [5.2, 2.25, 6.62], [6.5, 8.86, 3.51], [6.15, 1.92, 3.73], [8.87, 9.85, 2.98], [8.54, 1.86, 9.52], [2.63, 8.15, 5.11], [2.29, 6.09, 6.89], [10.5, 3.53, 0.4], [10.1, 0.82, 0.77], [6.29, 10.6, 0.94], [7.01, 6.91, 5.32], [5.07, 0.17, 5.21], [3.56, 4.8, 8.53], [0.55, 6.8, 4.11], [5.39, 5.81, 10.35], [7.39, 6.26, 7.86], [7.94, 8.79, 6.96], [0.96, 4.03, 5.9], [0.14, 6.65, 1.59], [8.12, 2.46, 5.15], [10.62, 2.23, 4.76], [10.2, 6.44, 7.0], [0.51, 10.52, 3.83], [6.02, 3.82, 8.58], [3.53, 7.48, 8.83], [9.46, 10.21, 8.84], [9.38, 4.8, 4.83], [10.31, 3.92, 8.07], [6.05, 8.49, 9.12], [1.01, 5.56, 9.44], [3.13, 4.24, 3.85], [1.11, 8.59, 7.44], [4.34, 0.76, 8.93], [8.91, 9.07, 0.6], [3.89, 9.54, 10.54], [8.74, 2.21, 2.6], [8.21, 4.97, 2.43], [2.82, 2.66, 6.95]], "Sc": [[6.71, 6.47, 3.3], [3.83, 5.39, 2.35], [1.74, 2.95, 0.57], [6.62, 5.09, 6.26], [9.77, 8.41, 7.74], [8.15, 8.6, 4.9], [10.55, 8.6, 3.13], [2.52, 9.46, 8.69]], "Si": [[8.76, 0.9, 8.22], [3.65, 6.24, 7.8]], "Ta": [[6.96, 3.37, 2.92], [9.11, 2.39, 0.56], [9.84, 5.61, 3.24], [1.48, 6.47, 0.31], [9.73, 3.34, 6.22], [9.1, 5.57, 8.48], [3.56, 1.14, 6.01], [4.61, 0.6, 0.1], [6.65, 1.26, 5.68], [1.58, 3.28, 4.12], [6.36, 7.88, 7.41], [0.0, 9.84, 10.54], [1.1, 7.44, 5.89], [6.33, 4.21, 10.39], [2.01, 0.26, 2.69], [7.41, 9.26, 1.71]]}}, "density": {"method": "The volume that VASP's r²SCAN+rVV10 gave after the learned potential's quench.", "known_error": "It was 4% from the measured density (root mean square) in 45 oxide glasses and dense films.", "g_per_cm3": 7.16}, "thermal_conductivity": {"method": "Calculated by the harmonic theory of Allen and Feldman, in r²SCAN+rVV10 without spin, by our plane-wave PAW DFT code. That relaxed the cell's atoms again at its volume, to 0.003 eV/Å, and found its force constants by perturbation theory, at 500 eV and Γ. They were interpolated to 4×4×4 wavevectors, with the long-ranged forces of the Born charges. A mode's diffusivity sums its couplings to the others by the heat flux, and we gave that sum's delta function a Gaussian's standard deviation of 1.2 meV, which is four spacings of the lower half of the modes. The modes have Bose–Einstein statistics, and the structure is frozen at every temperature. Anharmonicity, the long free paths of sound waves, any electrons' heat and a film's interfaces are left out.", "known_error": "It usually reads low, and it failed its check on films. For about 55 bulk oxide glasses at room temperature, it gave a median 0.8 of the measured value, and 0.65 to 1.1 for eight in ten. About a quarter of those were measured as diffusivities, which we multiplied by our own heat capacities. For 19 oxide and nitride films the median was 0.8 too, but that range was 0.5 to 1.6, and it predicted the changes between one laboratory's films no better than assuming none. In–Zn and In–Ga–Zn oxides read 0.45 to 0.75, and no oxide of Hf or Zr could be checked. Other temperatures are nearly unchecked, and the cold values can be much lower still, as Si₃N₄'s was at 100 K.", "at_300_k_w_per_m_k": 0.811, "along_x_y_and_z_at_300_k_w_per_m_k": [0.819, 0.802, 0.813], "by_temperature_w_per_m_k": {"100 K": 0.395, "150 K": 0.549, "200 K": 0.664, "250 K": 0.749, "300 K": 0.811, "400 K": 0.891, "500 K": 0.937, "600 K": 0.965}}, "dielectric_response": {"method": "Perturbation theory in r²SCAN+rVV10 by our DFT code, on a shifted 2×2×2 mesh, with the ions' part from the harmonic modes at Γ. One soft mode can dominate that part in a cell.", "known_error": "These weren't themselves checked against measurements. In 356 oxide cells both constants were a median 2% above those of a method in VASP, whose static constant erred by about 25% against measured oxides. That one was 1.6 to 1.8 times too high for five of nine films with much La or Zr, and only 0.4 to 0.6 of the four highest measured constants, those of Nb₂O₅, SrTa₂O₆, LaLuO₃ and a bismuth borate.", "electronic_dielectric_constant": 4.35, "static_dielectric_constant": 19.6, "mean_born_charges_e": {"Hf": 5.43, "O": -2.45, "Sc": 3.83, "Si": 3.83, "Ta": 6.01}}, "run_times": ["r²SCAN+rVV10 relaxation, perturbation theory with a field and Allen–Feldman sums in our DFT code (97 atoms): 539 s on 16 vCPUs (AMD EPYC)."]}